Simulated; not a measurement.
{"material": "amorphous SiO₂/largely crystalline HfO₂ with an oxide layer of 75% Dy and 25% Ce", "family": "dipole layers between amorphous silica and largely crystalline hafnia", "design": {"dopant": "Ce", "codopant": "Dy", "share": 75}, "added_cations_1e14_per_cm2": {"Ce": 1.81, "Dy": 5.44}, "method": "Learned potentials made this structure. NEP89 quenched the two films, and PET-MAD relaxed them, and then, with every mass set to 25 u, melted the middle of the stack at 5000 K, held it at 3200 K for 4.5 ps, cooled it to 1400 K in 9 ps and then to 100 K, and relaxed it. r²SCAN in our DFT code at 500 eV (PAW, Γ point, dipole correction) then relaxed it for up to 12 steps, towards 0.12 eV/Å. Atoms tagged 0 stayed where the potentials put them, and those tagged 2 moved as one body. The undoped stacks' and crystalline oxides' values were calculated beforehand in our DFT code, with the same PAW files. A threshold shift is the vacuum step of a blank, which is the same stack with a layer of HfO₂, less this stack's. The learned potential is poor for open 4f shells, so it melted Y in place of Dy, and only the DFT relaxation tells the two apart. There Dy is trivalent, with its 4f electrons held in the core, so their levels are left out of the gap.", "check_against_measurements": "This method missed its check: for six elements, differences between mean shifts were 0.32 V off, where 0.25 was allowed and predicting no change gives 0.44. That supports a large change's direction, and not its size. The other quantities are unchecked. No measured shift was compared for Ce. Measured with Dy alone, in other stacks: about −0.25 V from a 1 nm cap, of which an unknown share reached the interface (Van Elshocht et al., Journal of Vacuum Science and Technology B 27, 209, 2009).", "limits": "There is no silicon channel, gate metal or fixed charge, and the layer was put at the interface by hand. The potentials have no explicit long-range electrostatics. PET-MAD's energies favour large dipoles more than r²SCAN's do, so it probably exaggerates differences between layers. The slab's free faces can set its gap. The melt's height is fixed by an assumed volume for each oxide, which the added thickness mostly repeats.", "note": "This is one small glass. Its step scatters from glass to glass by 0.6 to 1.2 V, depending on the layer, so only the mean of many is a prediction. A state's shares are as our DFT code divides it among the atoms, and another division would give other shares.", "caution": "Some of these results are doubtful; see the notes after them.", "zero_of_the_shifts": "The blank only adds HfO₂ to HfO₂, which should shift nothing, yet its vacuum step lies 0.26 ± 0.05 V from that of the stack with no layer, for an unknown cause. So the zero of these shifts is unsure by about that much, and those from the blank were mostly more negative than the measured ones.", "threshold_shift_of_all_cells_V": {"mean": -0.515, "standard_error": 0.065, "cells": 123, "mean_from_the_stack_with_no_layer": -0.246}, "r2SCAN": {"vacuum_step_hafnia_less_silica_eV": -1.519, "slab_gap_eV": 1.494, "highest_filled_state_shares": {"O": 0.94, "Si": 0.04, "Hf": 0.0, "Dy": 0.02, "Ce": 0.0}, "lowest_empty_state_shares": {"O": 0.04, "Si": 0.0, "Hf": 0.0, "Dy": 0.0, "Ce": 0.96}, "threshold_shift_V": -0.303, "largest_force_left_eV_per_angstrom": 0.25, "dopants": {"Ce": {"effective_coordination_number": 5.63, "oxygen_bond_angstrom": 2.268, "share_of_its_oxygens_on_Si": 0.33, "share_of_its_oxygens_on_Hf": 0.75}, "Dy": {"effective_coordination_number": 5.27, "oxygen_bond_angstrom": 2.27, "share_of_its_oxygens_on_Si": 0.65, "share_of_its_oxygens_on_Hf": 0.38}}, "Si_O_Si_bridges": 39, "oxygens_on_one_Si": 18, "O_O_bonds": 0}, "structure_from_the_learned_potentials": {"cell_angstrom": [10.5, 10.5, 29.0], "elements": "O O Si O O O O O O Si Si Si Si O O Si O Si O O O Si Si O O Si O O Si O O O O Si O Si Si O O Si O O O O O O O O Si O O O Si O O O O Si Si Si Si O Si Si O O O O O Si O O Hf O O Hf O Hf Hf O O O Hf Hf O O Hf O Hf O Hf O O O Hf O Hf O O O O O Hf O O O O O O O O O O O O O O O O Hf O O Hf Hf O O O Hf O O Hf Hf O O O Hf O O Hf Hf O Hf Hf Hf Dy O Dy O O O O Ce O O O Dy Ce O O O Dy O Dy O Dy", "tags": "110010010100100011101110111010101001111001101001011001010110000100111010212121212121211122222212111112212222111211112111111211222211222212212122111111111111111111111", "positions_angstrom": [[2.022, 4.996, 12.089], [4.52, 8.741, 9.71], [0.344, 5.976, 6.083], [9.718, 9.804, 5.271], [2.988, 2.081, 8.642], [4.152, 6.838, 7.77], [7.251, 0.693, 5.156], [9.685, 4.24, 14.379], [0.529, 8.757, 7.39], [8.45, 10.318, 10.427], [0.458, 9.596, 8.762], [3.5, 6.407, 6.343], [3.495, 5.21, 11.298], [6.832, 5.11, 6.633], [0.654, 3.058, 7.814], [5.507, 4.121, 6.501], [7.039, 10.193, 9.625], [7.695, 0.988, 16.017], [8.142, 5.207, 9.102], [6.113, 8.684, 7.775], [0.904, 2.518, 10.314], [4.263, 2.974, 9.208], [8.998, 4.812, 13.04], [4.323, 5.068, 5.886], [8.706, 0.416, 17.262], [1.099, 6.264, 12.889], [3.619, 2.148, 12.31], [5.189, 3.599, 8.009], [1.383, 2.004, 8.847], [5.562, 2.706, 5.629], [8.676, 1.435, 10.52], [8.28, 10.356, 7.359], [5.897, 0.534, 12.434], [6.818, 10.139, 8.042], [4.544, 0.043, 5.239], [1.811, 9.069, 11.57], [0.676, 0.162, 13.991], [5.723, 7.824, 11.942], [9.556, 9.462, 9.586], [5.759, 1.071, 5.793], [3.595, 9.379, 7.39], [3.511, 6.72, 10.795], [5.164, 2.069, 10.208], [9.48, 6.137, 7.012], [3.387, 9.085, 11.917], [8.721, 3.647, 7.363], [3.735, 7.748, 5.381], [1.549, 9.232, 9.947], [0.486, 8.895, 5.756], [6.281, 2.963, 12.391], [8.356, 9.887, 11.98], [1.92, 6.02, 6.56], [4.563, 8.34, 8.194], [4.799, 5.077, 12.224], [1.916, 9.595, 5.311], [3.556, 4.182, 10.054], [0.292, 7.362, 5.186], [4.39, 8.055, 11.155], [5.129, 1.815, 11.852], [8.717, 0.44, 5.887], [3.476, 9.358, 5.761], [0.119, 4.393, 5.604], [10.071, 3.192, 6.598], [5.956, 4.405, 13.115], [9.642, 1.796, 5.886], [0.574, 0.648, 8.386], [1.238, 7.666, 12.103], [10.299, 1.469, 13.511], [1.895, 0.882, 14.82], [8.234, 5.179, 7.5], [7.772, 2.503, 15.415], [5.866, 0.78, 7.389], [6.572, 5.953, 22.318], [6.93, 4.943, 16.419], [4.823, 7.066, 22.027], [7.225, 6.942, 16.537], [6.57, 4.58, 23.79], [4.735, 5.089, 19.478], [1.324, 3.289, 23.418], [6.551, 0.96, 20.063], [3.074, 4.58, 23.789], [10.089, 6.119, 20.281], [8.323, 8.539, 23.414], [9.921, 1.758, 18.449], [1.325, 9.794, 21.831], [8.38, 5.757, 18.452], [8.474, 7.422, 19.657], [6.783, 8.618, 19.994], [3.072, 5.953, 22.315], [3.072, 9.83, 23.79], [10.073, 0.706, 22.314], [10.073, 4.582, 23.79], [3.073, 2.139, 23.844], [6.573, 7.389, 23.843], [1.389, 10.217, 19.565], [1.324, 4.544, 21.834], [1.277, 6.925, 19.235], [6.335, 0.894, 16.916], [5.264, 4.107, 14.522], [0.96, 10.447, 17.62], [4.269, 4.89, 17.488], [8.321, 4.544, 21.835], [8.323, 3.289, 23.417], [10.116, 0.53, 20.117], [10.073, 2.141, 23.842], [3.072, 7.389, 23.84], [4.823, 1.818, 22.027], [10.073, 7.392, 23.842], [3.493, 3.323, 19.894], [9.065, 6.695, 15.982], [10.274, 8.408, 19.23], [8.321, 9.794, 21.83], [1.281, 4.978, 18.284], [4.904, 7.009, 18.802], [10.013, 5.972, 12.561], [3.142, 0.572, 20.246], [8.322, 7.068, 22.026], [2.859, 5.804, 20.212], [7.973, 8.41, 17.828], [4.635, 1.71, 19.409], [1.402, 7.341, 17.302], [6.673, 5.741, 20.277], [8.01, 4.18, 19.664], [6.572, 0.703, 22.317], [8.31, 2.978, 18.057], [1.458, 2.025, 18.83], [10.072, 9.832, 23.783], [1.324, 8.539, 23.414], [4.822, 9.791, 21.833], [1.324, 1.821, 22.027], [6.964, 10.181, 18.562], [1.506, 3.79, 19.84], [4.824, 4.542, 21.832], [6.574, 2.139, 23.843], [6.573, 9.83, 23.789], [4.823, 8.537, 23.416], [1.238, 10.33, 12.433], [8.322, 1.82, 22.026], [3.072, 0.703, 22.318], [2.026, 1.825, 16.61], [1.322, 7.069, 22.025], [4.653, 8.56, 19.902], [10.072, 5.954, 22.318], [4.824, 3.288, 23.416], [10.223, 8.668, 16.712], [5.993, 3.455, 19.137], [8.173, 1.54, 12.907], [0.024, 9.448, 14.756], [6.425, 7.903, 15.127], [9.942, 3.317, 19.89], [0.118, 2.62, 16.714], [9.074, 4.292, 16.361], [1.6, 6.195, 14.39], [4.972, 9.994, 18.61], [2.559, 8.491, 19.698], [1.559, 2.524, 12.476], [5.368, 3.336, 16.464], [7.402, 5.185, 13.206], [9.093, 3.592, 11.979], [3.912, 1.825, 17.556], [6.713, 9.084, 13.319], [7.753, 0.094, 14.685], [9.203, 3.409, 9.853], [2.703, 3.447, 15.777], [2.376, 5.516, 16.32]]}, "structure_after_r2SCAN": {"cell_angstrom": [10.5, 10.5, 29.0], "elements": "O O Si O O O O O O Si Si Si Si O O Si O Si O O O Si Si O O Si O O Si O O O O Si O Si Si O O Si O O O O O O O O Si O O O Si O O O O Si Si Si Si O Si Si O O O O O Si O O Hf O O Hf O Hf Hf O O O Hf Hf O O Hf O Hf O Hf O O O Hf O Hf O O O O O Hf O O O O O O O O O O O O O O O O Hf O O Hf Hf O O O Hf O O Hf Hf O O O Hf O O Hf Hf O Hf Hf Hf Dy O Dy O O O O Ce O O O Dy Ce O O O Dy O Dy O Dy", "tags": "110010010100100011101110111010101001111001101001011001010110000100111010212121212121211122222212111112212222111211112111111211222211222212212122111111111111111111111", "positions_angstrom": [[1.842, 5.071, 11.912], [4.511, 8.783, 9.707], [0.344, 5.976, 6.083], [9.718, 9.804, 5.271], [2.958, 2.044, 8.597], [4.152, 6.838, 7.77], [7.251, 0.693, 5.156], [9.451, 4.33, 14.096], [0.529, 8.757, 7.39], [8.455, 10.321, 10.388], [0.458, 9.596, 8.762], [3.5, 6.407, 6.343], [3.291, 5.261, 11.069], [6.832, 5.11, 6.633], [0.654, 3.058, 7.814], [5.507, 4.121, 6.501], [7.032, 10.173, 9.62], [7.399, 1.169, 15.781], [8.157, 5.223, 9.092], [6.113, 8.684, 7.775], [0.873, 2.589, 10.322], [4.162, 3.018, 9.143], [8.705, 4.903, 12.772], [4.323, 5.068, 5.886], [8.342, 0.607, 17.065], [0.839, 6.306, 12.609], [3.467, 2.24, 12.41], [5.189, 3.599, 8.009], [1.358, 2.014, 8.892], [5.562, 2.706, 5.629], [8.663, 1.436, 10.424], [8.28, 10.356, 7.359], [5.716, 0.585, 12.321], [6.818, 10.139, 8.042], [4.544, 0.043, 5.239], [1.715, 9.079, 11.452], [0.456, 0.226, 13.693], [5.562, 7.752, 11.928], [9.578, 9.435, 9.615], [5.759, 1.071, 5.793], [3.595, 9.379, 7.39], [3.328, 6.786, 10.631], [5.012, 2.213, 10.257], [9.48, 6.137, 7.012], [3.259, 9.034, 11.922], [8.721, 3.647, 7.363], [3.735, 7.748, 5.381], [1.621, 9.226, 9.833], [0.486, 8.895, 5.756], [6.053, 3.013, 12.514], [8.272, 9.944, 11.946], [1.92, 6.02, 6.56], [4.563, 8.34, 8.194], [4.622, 5.064, 11.939], [1.916, 9.595, 5.311], [3.348, 4.266, 9.815], [0.292, 7.362, 5.186], [4.263, 8.044, 11.104], [4.936, 1.91, 11.87], [8.717, 0.44, 5.887], [3.476, 9.358, 5.761], [0.119, 4.393, 5.604], [10.071, 3.192, 6.598], [5.698, 4.54, 12.994], [9.642, 1.796, 5.886], [0.574, 0.648, 8.386], [1.022, 7.699, 11.865], [10.131, 1.581, 13.296], [1.672, 0.949, 14.57], [8.234, 5.179, 7.5], [7.458, 2.685, 15.179], [5.866, 0.78, 7.389], [6.186, 6.127, 21.968], [6.678, 5.126, 16.172], [4.438, 7.24, 21.677], [6.891, 7.124, 16.325], [6.185, 4.754, 23.44], [4.348, 5.23, 19.123], [0.939, 3.463, 23.068], [6.162, 1.13, 19.732], [2.688, 4.754, 23.439], [9.74, 6.315, 19.936], [7.938, 8.713, 23.064], [9.514, 1.976, 18.19], [0.94, 9.968, 21.481], [8.014, 6.011, 18.178], [8.165, 7.66, 19.37], [6.398, 8.776, 19.668], [2.686, 6.127, 21.965], [2.687, 10.004, 23.44], [9.687, 0.88, 21.964], [9.687, 4.756, 23.441], [2.688, 2.313, 23.495], [6.188, 7.563, 23.493], [1.0, 10.354, 19.223], [0.939, 4.718, 21.484], [0.933, 7.081, 18.871], [5.996, 1.105, 16.636], [4.888, 4.442, 14.379], [0.672, 10.598, 17.264], [3.901, 4.94, 17.15], [7.936, 4.718, 21.485], [7.938, 3.463, 23.068], [9.738, 0.704, 19.793], [9.688, 2.315, 23.492], [2.686, 7.563, 23.49], [4.438, 1.992, 21.677], [9.688, 7.566, 23.492], [3.119, 3.473, 19.554], [8.717, 6.872, 15.689], [9.984, 8.616, 18.91], [7.936, 9.968, 21.48], [0.903, 5.092, 17.902], [4.527, 7.157, 18.434], [9.777, 5.978, 12.221], [2.758, 0.73, 19.889], [7.937, 7.242, 21.676], [2.469, 5.951, 19.845], [7.685, 8.613, 17.557], [4.234, 1.854, 19.045], [1.042, 7.456, 16.948], [6.25, 5.888, 19.938], [7.627, 4.402, 19.337], [6.187, 0.877, 21.967], [7.931, 3.219, 17.738], [1.068, 2.192, 18.515], [9.687, 10.006, 23.434], [0.938, 8.713, 23.064], [4.437, 9.965, 21.483], [0.939, 1.995, 21.677], [6.59, 10.339, 18.261], [1.138, 3.959, 19.506], [4.438, 4.716, 21.482], [6.188, 2.313, 23.493], [6.188, 10.004, 23.439], [4.438, 8.711, 23.066], [1.06, 10.322, 12.23], [7.937, 1.994, 21.676], [2.687, 0.877, 21.968], [1.637, 1.943, 16.323], [0.937, 7.243, 21.675], [4.279, 8.708, 19.551], [9.686, 6.128, 21.968], [4.438, 3.462, 23.066], [9.88, 8.823, 16.403], [5.62, 3.608, 18.777], [8.009, 1.633, 12.697], [-0.206, 9.539, 14.486], [6.059, 8.146, 15.001], [9.563, 3.535, 19.58], [-0.288, 2.718, 16.434], [8.852, 4.526, 16.067], [1.24, 6.269, 14.138], [4.598, 10.152, 18.264], [2.201, 8.642, 19.348], [1.532, 2.838, 12.948], [5.266, 3.477, 16.229], [7.145, 5.33, 13.086], [8.666, 3.657, 11.776], [3.529, 2.074, 17.176], [6.525, 9.199, 13.139], [7.568, 0.223, 14.52], [9.275, 3.398, 9.76], [1.962, 3.552, 15.162], [2.093, 5.627, 15.986]]}, "notes_on_the_results": {"known_limit": "Where our DFT code holds a lanthanide's 4f shell in the core, it uses pslibrary's PAW files with an added f projector. That projector was set by agreement with VASP, so a repeat in VASP isn't wholly independent. "}, "run_times": ["melt and quench of 2 cells with the learned potential PET-MAD, 64 runs (165 atoms): 2,135 to 6,013 s each on 4 vCPUs (AMD EPYC, Intel Xeon).", "r²SCAN relaxation in our DFT code, 128 runs (165 atoms): 300 to 4,334 s each on 16 vCPUs (AMD EPYC, Intel Xeon).", "HSE06 single point in our DFT code, 4 runs (165 atoms): 596 to 1,143 s each on 16 vCPUs (AMD EPYC, Intel Xeon)."]}